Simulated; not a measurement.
{"formula": "KTa2Te4", "space_group": "C2/m", "property": "plasma frequency and Fermi velocity", "method": {"name": "r²SCAN+rVV10", "program": "The DFT code and BoltzTraP2 26.3.1", "known_error": "In our tests on 28 metals, its plasma frequencies missed the measured ones by 13% in the median and were mostly too high, most of all in the magnets Fe and FeSn, at 1.7 and 2.6 times the measured."}, "notes": ["BoltzTraP2 interpolated the bands from 854 irreducible k-points. The sums over the Fermi surface are at 300 K, without spin–orbit coupling. The plasma frequency is Drude's, unscreened. All electrons are taken to have one mean free path λ, which isn't calculated. Correlations that make electrons heavier are left out."], "structure": {"cell": {"a": 17.827, "b": 3.62, "c": 6.59, "beta": 103.93}, "sites": [["K", "2a", 0, 0, 0], ["Ta", "4i", 0.254, 0, 0.3195], ["Te", "4i", 0.1291, 0, 0.5049], ["Te", "4i", 0.334, 0, 0.9846]], "relaxed_in": "r²SCAN+rVV10", "starting_structure": "a calculated one from the Alexandria database"}, "values": {"plasma_frequency_eV": 1.66, "rms_fermi_velocity_1e5_m_per_s": 2.46, "resistivity_times_mean_free_path_1e-16_ohm_m2": 49.1, "lowest_plasma_frequency_eV": 1.01, "highest_plasma_frequency_eV": 2.39, "resistivity_times_mean_free_path_along_best_axis_1e-16_ohm_m2": 27.9, "resistivity_times_mean_free_path_along_worst_axis_1e-16_ohm_m2": 101}, "ground_state": {"method": "r²SCAN+rVV10", "program": "dft", "energy_above_hull_meV_per_atom": 5, "magnetic_order": "none"}, "notes_on_the_results": {"notes": ["The plasma frequency is 2.39 eV along b, 1.24 at 16° from c and 1.01 at 16° from the normal to the bc plane, with a root mean square of 1.66. On their own k-mesh, these sums have 0.51 states per eV and atom at the Fermi level.", "The resistivity times λ is 27.9 × 10⁻¹⁶ Ω m² along b, 65.7 at 16° from c and 101 at 16° from the normal to the bc plane, with a harmonic mean of 49.1."]}, "run_times": {"this_property": ["r²SCAN+rVV10 single point with band energies, 5 runs (7 atoms, 225 k-points): from 19 s (bands at 296 k-points) to 66 s (bands at 854 k-points) on 4 vCPUs (Intel Xeon), summing to 3.4 min.", "BoltzTraP2, band interpolation and Boltzmann transport, 3 runs (7 atoms, 4 bands): from 3 s (112 irreducible k-points) to 5 s (854 irreducible k-points) on 4 vCPUs (Intel Xeon), summing to 11 s.", "Together these used 14 vCPU-minutes."]}}